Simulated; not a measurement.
{"formula": "Ag2HgCl2F2", "space_group": "C2/m", "property": "relaxed structure and formation energy", "method": {"name": "r²SCAN", "program": "dft", "known_error": "On oxides and halides in our tests, it missed measured formation enthalpies by 0.07 eV per atom and volumes by 1% on average. Its competing phases and elements may have used any of our builds. Put on one zero, their energies agreed within 0.13 meV per atom in nine of ten, but about one magnetic run in fifty ended in another state."}, "notes": ["A learned potential took the relaxation's first steps, and DFT finished it. No distortion of lower symmetry was looked for, except any that an order of spins or orbitals brings, so the crystal may be unstable against one.", "The values with spin–orbit coupling rest on a further run, with no atom moved. All the others leave it out.", "The hull is built from a list of measured and predicted phases of these elements, in the same method. Most of those were relaxed by a learned potential and then loosely by DFT, which in a few left the potential's cell as it was.", "In our tests the cohesive energies of 22 transition metals missed by 0.4 eV per atom on average, and a compound carries its elements' errors in proportion.", "The formation energy is relative to fcc Ag, solid Hg, Cl₂ molecules and F₂ molecules.", "Our list of phases has no other structure of this formula, so none was compared.", "r²SCAN puts Cu's and Ag's filled d levels too high, so such a compound's gap is typically 1 to 2 eV too narrow, and can close."], "structure": {"cell": {"a": 12.819, "b": 3.854, "c": 6.232, "beta": 114.61}, "sites": [["Ag", "4i", 0.2215, 0, 0.725], ["Hg", "2a", 0, 0, 0], ["Cl", "4i", 0.4024, 0, 0.1765], ["F", "4i", 0.1655, 0, 0.3119]], "relaxed_in": "r²SCAN", "before_relaxation": {"source": "a calculated one from the Alexandria database", "space_group": "C2/m", "cell": {"a": 12.868, "b": 3.887, "c": 6.449, "beta": 114.1}, "sites": [["Ag", "4i", 0.217, 0, 0.7179], ["Hg", "2a", 0, 0, 0], ["Cl", "4i", 0.399, 0, 0.1688], ["F", "4i", 0.1659, 0, 0.3122]]}}, "values": {"formation_energy_eV_per_atom": -1.008, "energy_above_hull_meV_per_atom": 50, "cohesive_energy_eV_per_atom": 2.52, "band_gap_eV": 1.01, "gap_is_direct": false, "least_direct_gap_eV": 1.05, "density_g_per_cm3": 6.23, "volume_Å3_per_atom": 20.0, "magnetic_order": "none", "formation_energy_with_spin_orbit_eV_per_atom": -1.0, "band_gap_with_spin_orbit_eV": 0.97, "least_direct_gap_with_spin_orbit_eV": 1.01, "dimensions_of_bonding": 3, "is_polar": false, "nearest_neighbours_Å": {"Hg–F": 2.2, "Ag–F": 2.37, "Ag–Cl": 2.72}, "neighbours": {"Ag": "3 F (1 at 2.37 and 2 at 2.48 Å) and 3 Cl (2 at 2.72 and 1 at 2.80 Å) [AgF₃Cl₃ octahedron, angles 80 to 108°]", "Hg": "2 F at 2.20 Å (180° apart) and 4 Cl at 2.76 Å [HgF₂Cl₄ octahedron, angles 86 to 94°]", "Cl": "3 Ag (2 at 2.72 and 1 at 2.80 Å) and 2 Hg at 2.76 Å", "F": "1 Hg at 2.20 Å and 3 Ag (1 at 2.37 and 2 at 2.48 Å)"}, "shortest_distances_of_other_pairs_Å": {"Ag–Ag": 3.72, "Ag–Hg": 3.78, "Hg–Hg": 3.85}, "lowest_mixture_of_other_formulas": [{"formula": "AgCl", "space_group": "Fm-3m", "share_of_atoms": 0.571, "formation_energy_eV_per_atom": -0.642, "structure_is_from": "the Materials Project"}, {"formula": "HgF2", "space_group": "Fm-3m", "share_of_atoms": 0.429, "formation_energy_eV_per_atom": -1.614, "structure_is_from": "the Materials Project"}], "energy_above_that_mixture_meV_per_atom": 50}, "notes_on_the_results": {"notes": ["Through its 3 Cl and 3 F, Ag shares edges with 6 Ag and 3 Hg, and corners with 3 Hg. Through its 4 Cl and 2 F, Hg shares edges with 6 Ag and 2 Hg, and corners with 6 Ag.", "No lower state came from starting with parallel or opposed spins.", "The band gap is indirect, from the zone-boundary point k = (1, 0, −0.5) to Γ. The least direct gap lies at Γ. Here k is in the reciprocal axes of the conventional cell."]}, "run_times": {"relaxation_and_ground_state": ["The learned potential PET-MAD, first guess at the structure, which DFT may not use (7 atoms): 10 s on 4 vCPUs (Intel Xeon).", "r²SCAN single point, 5 runs (7 atoms): from 6 s (48 k-points) to 20 s (288 k-points) on 4 vCPUs (Intel Xeon), summing to 61 s.", "r²SCAN relaxation (7 atoms, 72 k-points, 8 steps): 25 s on 4 vCPUs (Intel Xeon).", "r²SCAN single point with band energies, 2 runs (7 atoms, 64 k-points): 8 s (bands at 26 k-points) and 17 s (bands at 113 k-points) on 4 vCPUs (Intel Xeon).", "r²SCAN+SOC single point with band energies (7 atoms, 48 k-points, bands at 10 k-points): 16 s on 4 vCPUs (Intel Xeon).", "Together these used 9.1 vCPU-minutes."]}}